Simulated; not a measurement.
{"formula": "Rb3Nd2TbS6", "space_group": "C2/m", "property": "band gap", "method": {"name": "HSE06, without phonons or spin–orbit coupling", "program": "our DFT code", "known_error": "In our tests on six semiconductors with 4f electrons in the core, HSE06's gap was narrower than the measured one, mostly an edge of absorption, by 0.35 eV on average and by up to 0.6."}, "notes": ["HSE06's band edges were sought on its k-mesh, at points where the ground state's bands lie at or near their edges, and where its own levels pointed to a narrower gap. So a place that symmetry doesn't fix is usually taken from those bands, and is only rough.", "Real 4f levels can lie within the gap, and absorb light below it.", "Coordinates of k are in the reciprocal axes of the conventional cell.", "The remaining notes are on the crystal's structure and ground state.", "Nd and Tb are calculated as trivalent, with their 4f electrons held in the core, so those moments and levels are left out. Their PAW files are pslibrary's, regenerated with an added f projector that was set by agreement with VASP."], "structure": {"cell": {"a": 7.186, "b": 12.446, "c": 7.992, "beta": 107.45}, "sites": [["Rb", "2a", 0, 0, 0], ["Rb", "4g", 0, 0.3321, 0], ["Nd", "4h", 0, 0.1666, 0.5], ["Tb", "2d", 0, 0.5, 0.5], ["S", "4i", 0.2405, 0, 0.6983], ["S", "8j", 0.229, 0.3371, 0.6982]], "relaxed_in": "r²SCAN+rVV10", "starting_structure": "a calculated one from the Alexandria database"}, "values": {"band_gap_eV": 3.14, "gap_type": "indirect", "valence_top_at": "Γ", "conduction_bottom_at": "zone-boundary point k = (0, 1, 0)", "least_direct_gap_eV": 3.46, "least_direct_gap_at": "near k = (0.5, 0.36, −0.47)"}, "ground_state": {"method": "r²SCAN+rVV10", "program": "our DFT code", "energy_above_hull_meV_per_atom": 3, "band_gap_eV": 2.54, "magnetic_order_without_4f_moments": "none"}, "run_times": {"this_property": ["Our DFT code, HSE06 single point with band energies (12 atoms, 30 k-points, bands at 5 k-points): 3.3 min on 16 vCPUs (Intel Xeon)."]}}